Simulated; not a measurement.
{"formula": "YMgPt2P2", "space_group": "P6_3/mmc", "property": "electric field gradients and quadrupole couplings", "method": {"name": "r²SCAN", "program": "dft", "known_error": "In our tests on 74 crystals, 83 quadrupole couplings of various elements lay typically 10% from the measured ones, and within 25% four times in five, though small ones can be far off."}, "notes": ["The gradients are for atoms at rest. Vzz is the tensor's principal value of largest size. A coupling is the size of eQVzz/h, for the isotope's tabulated quadrupole moment Q (Stone, IAEA, INDC(NDS)-0833, 2021).", "Spin–orbit coupling is left out, which can move the gradients at and beside Pt. In our tests it moved some heavy elements' by next to nothing, and Bi's in Bi₂Se₃ by over half."], "caution": "Some of these results are doubtful; see the notes after them.", "structure": {"cell": {"a": 4.026, "c": 15.011}, "sites": [["Y", "2a", 0, 0, 0], ["Mg", "2b", 0, 0, 0.25], ["Pt", "4f", "1/3", "2/3", 0.143], ["P", "4f", "1/3", "2/3", 0.6208]], "relaxed_in": "r²SCAN", "starting_structure": "a calculated one, made by putting other elements into a structure from the Materials Project or the Crystallography Open Database and relaxing it with the learned potential PET-OMat"}, "values": {"sites": {"Y": {"Vzz_1e21_V_per_m2": 1.53, "asymmetry": 0.0}, "Mg": {"Vzz_1e21_V_per_m2": 0.51, "asymmetry": 0.0, "Vzz_axis": "along c", "isotope": "25Mg", "quadrupole_coupling_size_MHz": 2.45, "highest_NQR_line_MHz": 0.734}, "Pt": {"Vzz_1e21_V_per_m2": null}, "P": {"Vzz_1e21_V_per_m2": -1.75, "asymmetry": 0.0}}}, "ground_state": {"method": "r²SCAN", "program": "dft", "energy_above_hull_meV_per_atom": 12, "magnetic_order": "none"}, "notes_on_the_results": {"notes": ["In 10²¹ V/m², Vzz comes out as +22.3 (asymmetry 0.00) at Pt. That isn't given as a value, since it's what is left of large parts that cancel, on which our codes have disagreed.", "At Y and P, a coarser mesh of k-points may change the gradient by up to a quarter, or by 0.04 × 10²¹ V/m² where it is small."]}, "run_times": {"this_property": ["r²SCAN single point with electric field gradients (12 atoms, 1,280 k-points): 9 s on 16 vCPUs (AMD EPYC).", "r²SCAN single point with electric field gradients (12 atoms, 576 k-points): 21 s on 4 vCPUs (AMD EPYC).", "Together these used 3.8 vCPU-minutes."]}}